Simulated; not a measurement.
{"step": "Al(dmap)(CH3)2* → Al(dmap)(CH3)* + CH3*", "abbreviations": {"dmap": "1-dimethylamino-2-propoxide, C5H12NO"}, "face": "Ni₂Al₃(10-11)", "about": "Part of a network of reactions for the thermal atomic layer deposition of Ni2Al3 on itself. The slab was cut from the crystal at rev-vdW-DF2's lattice (a = 4.023, c = 4.895 Å), and is 8.5 Å thick, with its lowest 56% of atoms held and Al outermost. In rev-vdW-DF2 it had the lowest surface energy of 27 endings of 9 low-index faces that aren't polar, each in its smallest cell, at chemical potentials midway between those of the film's equilibria with its two neighbouring solids. In rev-vdW-DF2's tests of this slab with Cl, CO and an adatom, a finer k-mesh than the energies' moved an energy of adsorption by up to 0.01 eV (0.9%), a wider cell (where the site was the same) by 0.01 eV (0.9%), and more held layers by 0.04 eV (2.9%), where the percentages are of those energies' mean size.", "method": "Plane-wave PAW DFT in our DFT code. rev-vdW-DF2 made the structures and vibrations, from starts that learned potentials proposed, and r²SCAN+rVV10, optB88-vdW and RPBE are single points on those structures. optB88-vdW is close kin to rev-vdW-DF2, so their agreement shows little, and RPBE has no dispersion, so it binds large fragments too weakly. A star marks what is adsorbed. Each fragment is alone in its cell on a clean face, where a film that grows is crowded and rough. Energies are electronic, with no zero-point energy unless they say so. The slab is Al96Ni48, with its lowest 80 atoms held, in a cell of 1.93 nm² by 27.5 Å, with a dipole correction. Its k-mesh is 2×2 shifted for structures and 3×3 for energies, which are extrapolated from a Gaussian smearing of 0.2 eV. Each energy had a search for lower electronic states. rev-vdW-DF2's also tested for a magnet, and the other methods have spin only where it found one. Wavenumbers are with the slab held still, so by the reduced mass the stretch of a bond to one of its atoms is too low, by up to about half where that atom is much the lighter. Reactants and products are each at their lowest found, and apart, from runs that aren't among those timed here. Free molecules and solids were relaxed in rev-vdW-DF2 too, in cells and meshes of their own, and each method has one cutoff for them and the slab. Atoms count as bonded within 1.22 times the sum of their covalent radii plus 0.1 Å, and hollows of different stacking aren't told apart.", "search": "The learned potential PET-MAD began 18 scans and 40 guesses with the bonds half made, and refined the lowest, which it also tried at 24 other places. Another learned potential climbed from 32 copies of the lowest tops. A second search began from a low pose of Al(dmap)(CH3)2* that DFT had relaxed, and DFT also tried pulling that apart. DFT tried 3 of the lowest paths, and a lower one may exist. Moves between sites and conformers are taken to be faster than the step. One calculator jumped between all these structures, which is the likely cause of any warning on its trajectory's energy.", "known_errors": ["Against 15 barriers of small molecules on Ru, Rh, Ir and NiAl, derived from measurements (three are those of functionals that match molecular beams, one of them RPBE), the mean absolute error was 0.41 eV (46% of the mean size) in rev-vdW-DF2, 0.50 (55%) in r²SCAN+rVV10, 0.35 (39%) in optB88-vdW and 0.16 (18%) in RPBE. On average rev-vdW-DF2 put the 7 from the gas 0.56 eV (77%) too low, the 5 splittings on the surface 0.29 eV (31%) too low and the 3 recombinations 0.28 eV (22%) too high. In rev-vdW-DF2, 29 differences between them of over 0.2 eV (0.87 on average) were 58% off, and 86% had the right sign. So rev-vdW-DF2 missed our pass mark (0.2 eV and 25%, with differences under 50% off and 85% right in sign). RPBE met it. Trends between faces are barely tested. No measured case had a halogen, a precursor or a large ligand, or was on Mo or a silicide.", "In all 26 whole reactions that were checked against tabulated enthalpies (of metal halides, carbonyls and RuO₄), all four methods put the way from the gaseous precursor to the film too far uphill, by a mean 1.6 to 1.9 eV a molecule (47% to 57% of the mean size). Their spread doesn't show this error, and how it's shared among the steps is unknown.", "A random 162 steps were searched again on PET-MAD alone, about three times as hard and from another seed. In rev-vdW-DF2 its top was over 0.1 eV lower (about 14% of a typical barrier) in 24, and that much higher in 11. Only 10 of the lower ones were converged saddles that lead to the products, and those were at most 0.5 eV lower.", "As a test of the program alone, VASP made r²SCAN+rVV10 single points on the same structures for 1099 steps of smaller fragments without spin. Its barriers differed from our DFT code's by a mean 0.004 eV (0.6% of their mean size), and by at most 0.03."], "outcome": "The top is a saddle that was converged on DFT's forces, with a negative curvature along its mode. DFT relaxations from its two sides gave the structures before and after it. Those could stop at 0.05 eV/Å, so either may be a shelf and no true minimum.", "top_above_the_reactants_eV": {"rev-vdW-DF2": 0.56, "r²SCAN+rVV10": 0.58, "optB88-vdW": 0.61, "RPBE": 0.53, "range": "0.08 eV, 14% of their mean size (0.05 eV without RPBE)"}, "top_above_the_free_molecule_eV": {"rev-vdW-DF2": -1.27, "r²SCAN+rVV10": -1.37, "optB88-vdW": -1.31, "RPBE": 0.22, "range": "1.59 eV, 153% of their mean size (0.10 eV without RPBE)", "signs": "differ, but only by RPBE's"}, "reaction_energy_eV": {"rev-vdW-DF2": -0.5, "r²SCAN+rVV10": -0.49, "optB88-vdW": -0.54, "RPBE": -0.79, "range": "0.30 eV, 52% of their mean size (0.05 eV without RPBE)", "signs": "agree"}, "rates": {"about": "By transition-state theory, at kT/h over the highest in free energy of the top and the two sides, with no tunnelling, diffusion or count of equivalent paths. Where two fragments meet, a constant is per site, and is to be multiplied by both coverages. The adsorbate's atoms vibrate harmonically on a rigid slab, with imaginary modes and those under 50 cm⁻¹ raised to that, which understates the entropy of what is loosely bound.", "°C": [200, 300, 400], "forward": {"rev-vdW-DF2_zero_point_change_to_the_top_eV": 0.01, "rev-vdW-DF2_prefactor_over_the_top_at_300_°C_per_s": "2.7e+12", "log10_rate_constant_per_s": {"rev-vdW-DF2": [6.3, 7.4, 8.2], "r²SCAN+rVV10": [6.2, 7.3, 8.0], "optB88-vdW": [5.9, 7.0, 7.8], "RPBE": [6.8, 7.7, 8.4], "range": [0.9, 0.7, 0.6], "range_without_RPBE": [0.4, 0.4, 0.4]}}, "backward": {"rev-vdW-DF2_zero_point_change_to_the_top_eV": 0.01, "rev-vdW-DF2_prefactor_over_the_top_at_300_°C_per_s": "4.3e+11", "log10_rate_constant_per_s": {"rev-vdW-DF2": [0.1, 2.1, 3.5], "r²SCAN+rVV10": [0.2, 2.2, 3.6], "optB88-vdW": [-0.7, 1.5, 3.0], "RPBE": [-2.5, -0.1, 1.6], "range": [2.7, 2.3, 2.0], "range_without_RPBE": [0.9, 0.7, 0.6]}}, "from_the_gas": {"about": "Of an ideal gas that is trapped at every collision, and then either leaves or takes this step, on 15 sites a nm².", "collisions_per_site_and_s_at_10_Pa": [6400.0, 5800.0, 5400.0], "log10_chance_per_collision": {"rev-vdW-DF2": [0.0, 0.0, 0.0], "r²SCAN+rVV10": [0.0, 0.0, 0.0], "optB88-vdW": [0.0, 0.0, 0.0], "RPBE": [-9.6, -9.0, -8.5], "range": [9.6, 9.0, 8.5], "range_without_RPBE": [0.0, 0.0, 0.0]}}}, "in_rev-vdW-DF2": {"apart": {"Al(dmap)(CH3)2*": "Al to 3 Al; O to 1 Al; N to 1 Al", "Al(dmap)(CH3)*": "Al to 2 Al; O to 1 Al", "CH3*": "C to 1 Al"}, "along_the_path": {"before": {"eV_against_the_top_on_the_structures_mesh": -0.26, "parting_Al1–C2_Å": 1.97, "bonded": "O to 1 Al"}, "top": {"eV_against_the_top_on_the_structures_mesh": 0.0, "parting_Al1–C2_Å": 2.13, "bonded": "Al to 3 Al; C to 1 Al; O to 1 Al"}, "after": {"eV_against_the_top_on_the_structures_mesh": -0.55, "parting_Al1–C2_Å": 3.38, "bonded": "Al to 2 Al; C to 1 Al; O to 1 Al"}}, "at_the_top": {"bonds_to_the_slab_Å": {"Al1–Al(s)": [2.88, 3.14, 3.16], "C2–Al(s)": [2.33], "O16–Al(s)": [1.87]}, "own_bonds_Å": {"Al1–C2": 2.13, "Al1–C6": 1.99, "C10–C14": 1.52, "Al1–O16": 1.89, "C14–O16": 1.44, "C14–C17": 1.53, "Al1–N20": 2.19, "C17–N20": 1.5, "N20–C21": 1.49, "N20–C25": 1.49}, "bader_charge_e": -0.46, "bader_charges_e": {"Al1": 2.2, "C2": -0.89, "C6": -0.7, "C10": 0.02, "C14": 0.47, "O16": -1.46, "C17": 0.28, "N20": -1.08, "C21": 0.28, "C25": 0.3}, "work_function_eV": {"clean": 3.88, "with_it": 2.93}, "largest_move_of_a_slab_atom_Å": 0.31, "wavenumbers_cm-1": "15 53 56 70 84 99 124 138 143 168 183 202 209 221 248 262 269 291 296 314 340 377 404 431 453 474 521 546 585 624 643 683 702 793 842 907 917 965 990 1038 1067 1082 1106 1164 1171 1176 1187 1218 1272 1302 1329 1350 1368 1373 1389 1393 1396 1408 1410 1427 1431 1436 1441 1452 1457 1461 2807 2886 2909 2910 2916 2928 2937 2940 2964 2974 2979 2994 2997 3003 3012 3029 3041 3082", "structure_Å": "Al1 0.00 0.00 2.41; C2 0.76 1.99 2.46; H3 1.82 2.25 2.31; H4 0.74 1.76 3.54; H5 0.15 2.89 2.32; C6 1.46 -0.94 3.37; H7 2.44 -0.56 3.04; H8 1.46 -2.03 3.17; H9 1.42 -0.81 4.46; C10 -1.65 -2.88 3.77; H11 -0.70 -2.61 4.25; H12 -1.46 -3.77 3.15; H13 -2.38 -3.15 4.55; C14 -2.20 -1.77 2.89; H15 -3.07 -2.17 2.34; O16 -1.23 -1.35 1.92; C17 -2.67 -0.48 3.57; H18 -3.28 -0.68 4.46; H19 -3.30 0.05 2.83; N20 -1.54 0.44 3.90; C21 -2.06 1.83 3.89; H22 -2.94 1.91 4.55; H23 -2.35 2.10 2.86; H24 -1.29 2.52 4.24; C25 -1.04 0.16 5.27; H26 -0.72 -0.88 5.36; H27 -0.18 0.81 5.49; H28 -1.84 0.36 6.01; Al(s) 1.54 -1.13 -0.08; Al(s) 0.93 1.55 0.18; Al(s) -1.19 -1.81 0.10"}}, "notes": ["Whatever has over nine atoms other than H is in a wider cell than the rest. Each energy is taken against its own cell's clean slab.", "No barrier was sought between the gas and its adsorbed state."], "doubts": ["Some of these results are doubtful; see the notes after them."], "notes_on_the_results": {"doubts": ["On a rigid slab the saddle has no imaginary mode, so its lowest one is left out of the rates."]}, "run_times": ["a search for a fragment's poses with the learned potential PET-MAD (172 atoms): 2,436 s on 16 vCPUs (Intel Xeon).", "a search for a step's saddles with the learned potential PET-MAD, 2 runs (172 atoms): 2,618 to 2,883 s each on 16 vCPUs (AMD EPYC, AMD EPYC 9755).", "rev-vdW-DF2 search for a saddle and its ends in our DFT code, with the learned potential PET-MAD choosing the steps, 4 runs (172 atoms): 1,342 to 13,648 s each on 16 vCPUs (AMD EPYC, AMD EPYC 9755, Intel Xeon).", "rev-vdW-DF2 relaxation of a slab in our DFT code (144 atoms): 128 s on 16 vCPUs (Intel Xeon).", "rev-vdW-DF2 single point on a slab in our DFT code, with a search for lower electronic states, 2 runs (144 atoms): 99 to 707 s each on 16 vCPUs (AMD EPYC, Intel Xeon).", "r²SCAN+rVV10 single point on a slab in our DFT code, with a search for lower electronic states, 2 runs (144 to 172 atoms): 325 to 380 s each on 16 vCPUs (AMD EPYC, Intel Xeon).", "optB88-vdW single point on a slab in our DFT code, with a search for lower electronic states, 2 runs (144 to 172 atoms): 102 to 136 s each on 16 vCPUs (AMD EPYC).", "RPBE single point on a slab in our DFT code, with a search for lower electronic states, 2 runs (144 to 172 atoms): 76 to 155 s each on 16 vCPUs (AMD EPYC, Intel Xeon).", "searches for saddles and their ends with a learned potential, and not DFT (172 atoms): 20 s on one shared H100.", "a run of our DFT code that needed more memory (172 atoms): 490 s on 16 vCPUs (Intel Xeon).", "rev-vdW-DF2 single point on a slab in our DFT code, with a search for lower electronic states (172 atoms): 319 s on 32 vCPUs (AMD EPYC).", "rev-vdW-DF2 force constants of an adsorbate by finite differences in our DFT code, 5 runs (172 atoms): 1,149 to 3,420 s each on 16 vCPUs (AMD EPYC, Intel Xeon)."]}